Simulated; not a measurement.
{"formula": "Ca4Bi2O9", "space_group": "P-3c1", "property": "thermal expansion", "method": {"name": "the quasi-harmonic approximation to first order (Grüneisen's relation), by finite displacements in r²SCAN", "program": "The DFT code for the forces and stresses, with our own scripts for the phonons and their sums", "known_error": "In our test of r²SCAN on 31 insulators without moments, mostly simple and all bonded in three dimensions, the mean coefficient near 300 K was typically 9% from the measured one, and nine in ten were within 20%, while the seven whose axes were compared, all uniaxial, were typically 1 × 10⁻⁶/K off along an axis and 4 at worst, which a crystal that expands more may exceed."}, "notes": ["The phonons are frozen waves at 2 special wavevectors, in supercells of up to 60 atoms, with the crystal pulled and pushed by up to 0.8%.", "The modes and the stiffness are kept as at 0 K, so above 300 K a real crystal's coefficient usually rises further than these do.", "The full quasi-harmonic approximation, which lets the crystal soften as it swells and here, as a simplification, takes each frequency as a straight line in the strain, tends to overshoot in insulators.", "The listed modes are at the volume of 0 K, and their Grüneisen parameters are for pressure from all sides. A single mode's is less sure than a group's, above all at a low frequency.", "Left out are defects, melting and other changes of phase, and any anharmonicity beyond the modes' shift with strain.", "A mean coefficient is over the directions, and at one temperature unless a range is named. The bulk moduli are Reuss's bound. Those at 0 and 300 K are the static lattice's at those temperatures' volumes, so they have only the softening that comes from swelling. The modes are grouped by frequency, and their Grüneisen parameters are weighted by heat capacity. Those, the thermal pressures and any compliances are at the volume of 0 K with zero-point motion, and the mean coefficient is the thermal pressure over three times the modulus there.", "The vibrations are calculated without spin–orbit coupling, which can shift them with such heavy atoms.", "The remaining notes are on the crystal's structure and ground state.", "The gap in r²SCAN is typically 20 to 30% too narrow, by our tests."], "structure": {"cell": {"a": 5.753, "c": 15.122}, "sites": [["Ca", "4d", "1/3", "2/3", 0.0227], ["Ca", "4d", "1/3", "2/3", 0.3075], ["Bi", "4c", 0, 0, 0.1451], ["O", "6f", 0.2689, 0, 0.25], ["O", "12g", 0.0387, 0.3432, 0.9125]], "relaxed_in": "r²SCAN", "starting_structure": "a calculated one from the Alexandria database"}, "values": {"mean_linear_expansion_at_300_K_1e-6_per_K": 8.4, "expansion_by_axis_at_300_K_1e-6_per_K": {"a": 7.3, "b": 7.3, "c": 10.6}, "thermal_pressure_by_axis_at_300_K_MPa_per_K": {"a": 2.8, "b": 2.8, "c": 2.5}, "compliances_at_0_K_per_TPa": {"S11 + S12": 4.38, "S13": -1.88, "S33": 8.23}, "mean_linear_expansion_by_temperature_1e-6_per_K": {"100 K": 3.0, "200 K": 6.7, "300 K": 8.4, "400 K": 9.2, "500 K": 9.6, "700 K": 10.1, "1000 K": 10.3, "1300 K": 10.4}, "mean_linear_expansion_from_300_to_1000_K_1e-6_per_K": 9.8, "fully_quasi_harmonic_expansion_at_300_K_1e-6_per_K": 8.7, "mean_gruneisen_parameter_at_300_K": 1.15, "mean_frequency_by_third_of_the_modes_cm-1": {"lowest": 147, "middle": 293, "highest": 491}, "gruneisen_parameter_by_third_of_the_modes": {"lowest": 0.8, "middle": 1.4, "highest": 1.3}, "part_of_mean_expansion_by_third_of_the_modes_1e-6_per_K": {"lowest": 2.3, "middle": 3.7, "highest": 2.4}, "thermal_pressure_at_300_K_MPa_per_K": 2.7, "zero_point_swelling_percent_of_volume": 0.75, "volume_at_300_K_Å3_per_atom": 14.62, "density_at_300_K_g_per_cm3": 5.47, "static_bulk_modulus_GPa": 109, "bulk_modulus_at_0_K_GPa": 106, "bulk_modulus_at_300_K_GPa": 104, "heat_capacity_at_constant_pressure_at_300_K_J_per_K_mol_atoms": 20.5, "specific_heat_at_300_K_J_per_g_K": 0.426, "calculated_wavevectors": [{"at": "A", "percent_of_zone": 25.0, "modes_as_cm-1_and_gruneisen_parameter": [[33, 1.3], [33, 1.3], [33, 1.3], [33, 1.3], [54, 0.9], [54, 0.9], [91, 1.5], [91, 1.5], [91, 1.5], [91, 1.5], [131, -0.3], [131, -0.3], [163, 1.3], [163, 1.3], [176, 1.93], [176, 1.93], [176, 1.93], [176, 1.93], [177, 0.68], [177, 0.68], [207, 0.83], [207, 0.83], [222, 0.71], [222, 0.71], [222, 0.71], [222, 0.71], [231, 1.31], [231, 1.31], [231, 1.31], [231, 1.31], [242, 1.22], [242, 1.22], [242, 1.22], [242, 1.22], [256, 1.34], [256, 1.34], [256, 1.34], [256, 1.34], [269, 1.87], [269, 1.87], [273, 1.51], [273, 1.51], [273, 1.51], [273, 1.51], [278, 1.4], [278, 1.4], [302, 1.28], [302, 1.28], [308, 0.99], [308, 0.99], [308, 0.99], [308, 0.99], [322, 1.08], [322, 1.08], [345, 1.53], [345, 1.53], [345, 1.53], [345, 1.53], [355, 1.5], [355, 1.5], [355, 1.5], [355, 1.5], [413, 1.49], [413, 1.49], [413, 1.49], [413, 1.49], [415, 1.06], [415, 1.06], [422, 1.09], [422, 1.09], [469, 1.2], [469, 1.2], [469, 1.2], [469, 1.2], [520, 1.46], [520, 1.46], [520, 1.46], [520, 1.46], [530, 1.42], [530, 1.42], [530, 1.42], [530, 1.42], [546, 1.12], [546, 1.12], [566, 0.98], [566, 0.98], [593, 1.16], [593, 1.16], [598, 1.21], [598, 1.21]]}, {"at": "L", "percent_of_zone": 75.0, "modes_as_cm-1_and_gruneisen_parameter": [[69, -0.2], [69, -0.2], [80, 0.5], [80, 0.5], [91, 0.7], [91, 0.7], [103, 0.3], [103, 0.3], [108, 0.4], [108, 0.4], [125, -0.1], [125, -0.1], [137, 1.2], [137, 1.2], [143, 0.5], [143, 0.5], [152, 0.7], [152, 0.7], [167, 0.9], [167, 0.9], [184, 0.93], [184, 0.93], [197, 1.3], [197, 1.3], [203, 1.27], [203, 1.27], [218, 1.25], [218, 1.25], [224, 0.93], [224, 0.93], [232, 1.79], [232, 1.79], [241, 1.91], [241, 1.91], [249, 1.19], [249, 1.19], [253, 1.33], [253, 1.33], [258, 1.63], [258, 1.63], [271, 1.32], [271, 1.32], [274, 1.0], [274, 1.0], [295, 1.81], [295, 1.81], [302, 1.61], [302, 1.61], [309, 1.54], [309, 1.54], [327, 1.41], [327, 1.41], [333, 1.65], [333, 1.65], [336, 1.22], [336, 1.22], [364, 1.22], [364, 1.22], [367, 1.53], [367, 1.53], [376, 1.31], [376, 1.31], [383, 1.3], [383, 1.3], [391, 1.15], [391, 1.15], [428, 1.22], [428, 1.22], [433, 1.47], [433, 1.47], [461, 1.31], [461, 1.31], [490, 1.14], [490, 1.14], [509, 1.2], [509, 1.2], [520, 1.43], [520, 1.43], [522, 1.37], [522, 1.37], [543, 1.14], [543, 1.14], [554, 1.26], [554, 1.26], [563, 1.28], [563, 1.28], [589, 1.18], [589, 1.18], [601, 1.11], [601, 1.11]]}]}, "ground_state": {"method": "r²SCAN", "program": "dft", "energy_above_hull_meV_per_atom": 7, "magnetic_order": "none"}, "notes_on_the_results": {"notes": ["As a check, a set that samples the zone more coarsely (one special wavevector, in a supercell of 60 atoms) gives a mean coefficient of 8.1 × 10⁻⁶/K and a mean Grüneisen parameter of 1.11, both at 300 K. Along an axis the two sets' coefficients differ by up to 0.4 × 10⁻⁶/K. Both sets were chosen by the learned potentials PET-OMAD and PET-MAD, which give 12.3 and 8.1 × 10⁻⁶/K for the mean coefficient at 300 K, on structures that the potentials relaxed and DFT didn't.", "In the coarser set of wavevectors, the Grüneisen parameters of the groups of modes differ by up to 0.11, and their mean frequencies by up to 1%.", "Modes with a negative Grüneisen parameter cancel under 1% of what the rest adds to the mean coefficient. In the coarser set that share is 1%.", "In DFT the crystal has no imaginary mode at the wavevectors that were calculated for these numbers, near the volume that zero-point motion gives it. It is stable throughout the zone in the learned potentials PET-OMAD, PET-MAD and PET-OMat, on structures that the potentials relaxed and DFT didn't.", "A separate calculation of its harmonic spectrum, by frozen waves, found no imaginary mode at its own wavevectors.", "The remaining notes are on the crystal's structure and ground state.", "The crystal lies 7 meV per atom above another structure of this formula, one built by analogy with a form of Ca₄Nb₂O₉, in space group P2_1/c."]}, "run_times": {"this_property": ["The learned potential PET-OMAD, relaxation, and quasi-harmonic phonons in supercells (30-atom unit cell): 7.1 min on 4 vCPUs (AMD EPYC).", "The learned potential PET-MAD, relaxation, and quasi-harmonic phonons in supercells (30-atom unit cell): 9.9 min on 4 vCPUs (AMD EPYC).", "The learned potential PET-OMat, relaxation, and quasi-harmonic phonons in supercells (30-atom unit cell): 6.9 min on 4 vCPUs (AMD EPYC).", "r²SCAN single point (30 atoms, 72 k-points): 31 s on 4 vCPUs (AMD EPYC).", "r²SCAN single point, 23 runs (30 atoms, 72 k-points): 9 to 31 s each on 4 vCPUs, summing to 5.5 min.", "r²SCAN single point, 124 runs (60 atoms): from 25 s to 2.7 min (both of those: 30 k-points) on 16 vCPUs, summing to 2.3 h.", "Together these used 39 vCPU-hours."]}}